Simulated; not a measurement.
{"formula": "K3SbS4", "space_group": "I-43m", "property": "spin–orbit splittings at the band edges", "method": {"name": "r²SCAN with spin–orbit coupling", "program": "dft", "known_error": "In our tests on 11 semiconductors with no atom heavier than tellurium, r²SCAN's split-off energies were typically 5% under the measured ones (in Carrier and Wei, arXiv:cond-mat/0403409), while its gaps are usually too narrow, and its spin splittings have had only one test against measurement (Sakano et al., arXiv:1205.3005)."}, "notes": ["The bands, and so the gap, were made self-consistent with spin–orbit coupling, with no atom moved.", "The remaining notes are on the crystal's structure and ground state.", "A real form can lie above another if it is made at high pressure or temperature. DFT can also misrank two forms, as r²SCAN puts rutile above anatase, and hcp Co above bcc.", "The gap in r²SCAN+rVV10 is typically 20 to 30% too narrow, by our tests."], "structure": {"cell": {"a": 7.654}, "sites": [["K", "6b", 0, 0.5, 0.5], ["Sb", "2a", 0, 0, 0], ["S", "8c", 0.1779, 0.1779, 0.1779]], "relaxed_in": "r²SCAN+rVV10", "starting_structure": "a calculated one from the Materials Project"}, "values": {"r²SCAN_gap_without_the_coupling_eV": 2.66, "r²SCAN_gap_with_the_coupling_eV": 2.65, "valence_top_at": "H", "conduction_bottom_at": "Γ", "valence_split_off_energy_eV": 0.041, "valence_spin_splitting_meV": 0, "conduction_spin_splitting_meV": 0, "conduction_spin_splitting_coefficient_α_eV_Å": "under 0.05"}, "ground_state": {"method": "r²SCAN+rVV10", "program": "dft", "energy_above_hull_meV_per_atom": 6, "magnetic_order": "none"}, "notes_on_the_results": {"notes": ["Without the coupling, the valence edge at H is a threefold level. With it, the edge there is fourfold, counting spins, and a twofold level lies 41 meV lower, which is the split-off energy.", "Without the coupling, the conduction edge isn't a threefold level that lies clear of the other bands, so it gets no split-off energy.", "Spins at the valence edge: the band's two branches lie within 1 meV of each other. At H the level is fourfold, or nearly, so no one linear coefficient describes it.", "Spins at the conduction edge: the band's two branches lie within 1 meV of each other. Near Γ they have no splitting that is linear in k, or one with a coefficient under 0.05 eV Å.", "The remaining notes are on the crystal's structure and ground state.", "The crystal lies 6 meV per atom above another structure of this formula, a measured one (COD 8103946) in space group Cmc2_1."]}, "run_times": {"this_property": ["r²SCAN single point, 2 runs (8 atoms): 5 s (4×4×4 k-mesh) and 8 s (6×6×6 k-mesh) on 4 vCPUs (AMD EPYC).", "r²SCAN single point with band energies, 3 runs (8 atoms, 4×4×4 k-mesh): from 6 s (bands at 12 k-points) to 11 s (bands at 32 k-points) on 4 vCPUs (AMD EPYC), summing to 25 s.", "r²SCAN+SOC single point with band energies (8 atoms, 4×4×4 k-mesh, with a search for the band edges over many further k-points): 15 s on 16 vCPUs (AMD EPYC).", "Together these used 6.5 vCPU-minutes."]}}